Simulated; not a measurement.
{"formula": "La3VO6", "space_group": "Cmc2_1", "property": "effective masses", "method": {"name": "r²SCAN+U without spin–orbit coupling or phonons, as the bare bands' conductivity masses, averaged over each edge's carriers at 300 K", "program": "The DFT code and BoltzTraP2 26.3.1"}, "notes": ["A carrier's mass is the harmonic mean over directions.", "The distance to the next band is the least at one k-point, among the states within 0.1 eV of the edge.", "A density-of-states mass is that of one band with both spins which would hold as many carriers.", "The moments are held in their order, which a real crystal may have lost at 300 K. Another order, even of nearly the same energy, can halve or double a heavy mass.", "These masses can depend strongly on the U, and with the same U two codes differed by a quarter in one of our tests. Real carriers in such a crystal may hop as small polarons, which are left out.", "The remaining notes are on the crystal's structure and ground state.", "In our tests on oxides, the gap in r²SCAN with a U missed measured ones by 0.5 eV on average, and was about as often too wide as too narrow.", "r²SCAN+U can choose the wrong magnetic order, or give one to a crystal that really has none."], "caution": "Some of these results are doubtful; see the notes after them.", "structure": {"cell": {"a": 9.417, "b": 11.84, "c": 5.743}, "sites": [["La", "4a", 0, 0.1051, 0], ["La", "8b", 0.1945, 0.3928, 0.0367], ["V", "4a", 0, 0.3075, 0.5739], ["O", "4a", 0, 0.286, 0.2438], ["O", "4a", 0, 0.453, 0.715], ["O", "8b", 0.1518, 0.2391, 0.7425], ["O", "8b", 0.1593, 0.0119, 0.2712]], "relaxed_in": "r²SCAN+U (U = 1 eV on V)", "starting_structure": "a calculated one from the Alexandria database"}, "values": {"electron_mass_mₑ": 2.4, "electron_masses_by_direction_mₑ": {"along a": 1.7, "along b": 2.3, "along c": 4.2}, "electron_density_of_states_mass_mₑ": 1.4, "effective_density_of_conduction_states_at_300_K_per_cm3": 4.2e+19, "conduction_bottom_at": "Γ", "distance_to_the_next_conduction_band_of_its_spin_eV": 0.35, "distance_to_the_conduction_bottom_of_the_other_spin_eV": 0.35, "hole_mass_mₑ": 15, "hole_masses_by_direction_mₑ": {"along c": 12, "along b": 16, "along a": 17}, "hole_density_of_states_mass_mₑ": 5.9, "effective_density_of_valence_states_at_300_K_per_cm3": 3.6e+20, "valence_top_at": "Γ", "distance_to_the_next_valence_band_of_its_spin_eV": 0.0, "distance_to_the_valence_top_of_the_other_spin_eV": 2.61}, "ground_state": {"method": "r²SCAN+U", "program": "dft", "energy_above_hull_meV_per_atom": 64, "magnetic_order": "ferromagnetic", "kind_of_order_is_decided_in_this_method": false}, "notes_on_the_results": {"notes": ["The gap of these bands, 1.39 eV, is well under HSE06's, 2.63, but HSE06 can overstate the gaps of such compounds, so either may be the nearer.", "The remaining notes are on the crystal's structure and ground state.", "The magnetic order is undecided, since the lowest states are too close to rank with confidence.", "The gap depends on the order: in r²SCAN+U and on the same k-points, another state, with opposed spins and no net moment, has a gap that is 0.11 eV wider."], "on_the_method": {"known_error": "We have no test on magnets or on bands as narrow as its holes', whose masses depend strongly on the functional and the U, and whose real carriers often hop as small polarons."}}, "run_times": {"this_property": ["r²SCAN+U single point with band energies, 5 runs (20 atoms, 128 k-points, spin-polarised): from 85 s (bands at 39 k-points) to 3.6 min (bands at 320 k-points) on 16 vCPUs (AMD EPYC), summing to 12 min.", "BoltzTraP2, band interpolation and Boltzmann transport (20 atoms, 8 bands, 235 irreducible k-points): 5 s on 4 vCPUs (AMD EPYC).", "Together these used 3.2 vCPU-hours."]}}